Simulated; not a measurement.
{"formula": "CuAgAu2", "space_group": "I4/mmm", "property": "Mössbauer parameters", "of": {"nucleus": "197Au"}, "method": {"name": "r²SCAN", "program": "dft", "known_error": "Those of linear gold(I) were 11 to 38% too small, and those of square-planar gold(III) up to 1.9 mm/s off, most of all where the measured one is near zero."}, "notes": ["Spin–orbit coupling is left out, which can move the gradients at and beside Au. In our tests it moved some heavy elements' by next to nothing, and Bi's in Bi₂Se₃ by over half."], "structure": {"cell": {"a": 4.015, "c": 7.951}, "sites": [["Cu", "2a", 0, 0, 0], ["Ag", "2b", 0, 0, 0.5], ["Au", "4d", 0, 0.5, 0.25]], "relaxed_in": "r²SCAN", "starting_structure": "a calculated one from the Alexandria database"}, "values": {"sites": {"Au": {"isomer_shift_mm_per_s": null, "quadrupole_splitting_mm_per_s": 0.7, "Vzz_1e21_V_per_m2": 6.61, "asymmetry": 0, "Vzz_axis": "along c"}}}, "ground_state": {"method": "r²SCAN", "program": "dft", "energy_above_hull_meV_per_atom": 45, "magnetic_order": "none"}, "notes_on_the_results": {"notes": ["The parameters are for atoms at rest. Velocities are for the γ ray of 77.3 keV. The splitting has the sign of eQVzz, for the ground level's tabulated quadrupole moment Q of +547 mb (Stone, IAEA, INDC(NDS)-0833, 2021).", "At Au the isomer shift comes out as +0.93 mm/s.", "By Löwdin's projections in the DFT code, Au's d orbitals hold 9.77 electrons, and dxy + dx²−y² − (dxz + dyz)/2 − dz² is −0.02, with z along the axis of Vzz. These counts move charge from anions to cations, so they compare only between sites with like neighbours, and to about 0.03 electron. A positive imbalance makes Vzz more positive, but uneven p orbitals, which aren't counted, often outweigh it.", "The isomer shift is against a source in Pt, from the density at the nucleus by a straight line that is fitted to the measured shifts of 12 sites. It misses those by nearly a fifth of their range, so the shift isn't given as a value.", "The remaining notes are on the crystal's structure and ground state.", "The crystal lies 45 meV per atom above another structure of this formula, one from Alexandria in space group P4/mmm."]}, "run_times": {"this_property": ["r²SCAN single point with electric field gradients (4 atoms, 16,000 k-points): 51 s on 4 vCPUs (Intel Xeon).", "r²SCAN single point with electric field gradients on a coarser k-mesh as a check (4 atoms, 6,400 k-points): 34 s on 4 vCPUs (Intel Xeon).", "r²SCAN single point (4 atoms, 3,456 k-points): 47 s on 4 vCPUs (Intel Xeon).", "Together these used 8.8 vCPU-minutes."]}}